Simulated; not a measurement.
{"property": "capture of carriers at a defect's level", "host": "β-Ga₂O₃", "formula": "Ga2O3", "space_group": "C2/m", "defect": "C on a site of O next to Mg on a site of Ga", "symbol": "C_O–Mg_Ga", "level": "(+2/+1)", "lies_on": "site 1 of O's 3 kinds (3 Ga at a mean 1.91 Å in the crystal) and site 2 of Ga's 2 kinds (6 O at a mean 2.00 Å in the crystal)", "method": "Every value is calculated by DFT, and not measured, in our plane-wave PAW DFT code. Each is under its method's name: the screened hybrid HSE06; DD-r²SCAN, which is r²SCAN with a share of 1/ε∞ = 0.265 of unscreened exact exchange; the middle-range hybrid HISS; or plain r²SCAN, whose gap is too narrow. The cell has 170 sites, on r²SCAN's lattice, with one mean-value k-point and smooth cutoffs centred on 510 eV (HSE06 and HISS) and 540 eV (DD-r²SCAN and r²SCAN). Each charge's start came from a search of many sites, shapes and spins in r²SCAN and HSE06, on an earlier build. HSE06 relaxed those starts. To find two states that a downhill path joins, one charge's structure is then given the other charge and relaxed. Each method relaxed both states at those spins, and followed each along the line through the minima, with closed shells kept unpolarised. Lower electronic states were searched for at both minima's structures, and not at the other points. The points take a looser SCF tolerance than the default, which moved a test's energy by under 0.2 meV. Where the carrier leaves its orbital on the defect, the difference of the two curves is extended as a straight line. Levels have Kumagai and Oba's correction (Phys. Rev. B 89, 195205), and count from that method's own band edges. The ions beyond the cell are added, as a second vibration that a point charge displaces, to the relaxation energies, Huang–Rhys factors, light, barriers and cross-sections. Cross-sections follow Alkauskas, Yan and Van de Walle (Phys. Rev. B 90, 075202), on each method's anharmonic curves. All take HSE06's electron–phonon coupling with the bands within 26 meV of the edge, uncorrected for the cell's charge, and a point charge's Sommerfeld factor at HSE06's harmonic mean mass. That analysis is by our own code. There is no spin–orbit coupling, dispersion term, vibrational entropy or narrowing of the gap by vibrations.", "lab_check": {"result": "This kind missed most of the marks that were set before it was compared with measurements. Only its levels passed. The figures are HSE06's, mostly for Si, Ge and GaN, and no gate oxide or silicon nitride was checked.", "levels": "Passed in HSE06 and DD-r²SCAN, and missed in the other two. 55 of 57 were found, and missed by 0.13 eV on average (10% of the gap), and by up to 0.67. DD-r²SCAN's missed by 0.13, HISS's by 0.18 and r²SCAN's by 0.28. Differences within a host missed by 0.14 eV, which is 90% of their mean size, though those over 0.2 eV had the right sign in 93% of pairs. The only three in oxides (Ga₂O₃ and ZnO) were all about 0.4 eV too shallow (34 to 71% of their depth). HSE06's gaps of GaN and AlN are 8% too narrow, and the other hybrids' 5 to 16% too wide. Oxides' gaps may be further off.", "relaxation_energies": "Missed. 20 were too large by 0.17 eV on average (53% of the measured mean), as an offset and not a factor, and the other hybrids' were larger still. In GaN about 0.07 eV of that comes from how the measured ones are defined. Changes within a host were good to 28%, and those over 0.1 eV had the right sign in 96% of pairs. Ten phonon energies were 37% too low, largely as they leave out the ions beyond the cell.", "light": "Missed. All 16 energies were too low, by 0.45 eV on average (17%; DD-r²SCAN's missed by 12% and HISS's by 11%) and by up to 1.3 in ZnO, though changes over 0.2 eV within a host all had the right sign. Ten widths in GaN were within 11% on average, but their order was unreliable.", "cross_sections": "Missed badly. 30 of 44 got a value. The 16 that release under three times their relaxation energy were off by a median factor of 10, and by up to 10⁵. The other 14 were off by a median factor of about 6,000, and by up to 10¹⁰ or more, nearly all too low, as were all 7 at attractive centres.", "barriers": "Missed. The cross-sections' own had a value for only 11, which missed by 0.02 eV on average, or as much as their size. Of the 16 classical barriers on the curves, 8 were under 0.1 eV, and the rest were 0.12 to 2.3 eV. So a high barrier or a small cross-section here doesn't show that the real capture is slow."}, "known_error": "A random sample, of 69 levels of 25 defects, was repeated in HSE06 in a cell about twice as large, at one k-point. In gaps over 2 eV the levels moved by 0.3% of the gap on average, the relaxation energies by 1.5% of their mean and the barriers by 5% of theirs. In narrower gaps those were 1.3%, 7% and 27%, the last mostly in a few cases. Cross-sections typically moved under twofold, but at worst by over 10⁵ (in Ge). By the later, fuller set of those repeats, about one in nine distances between the minima, and one in seven Huang–Rhys factors, moved by 10% or more. Searching 26 crossings in all coordinates changed their barriers by about 20% of their mean, and lowered 5 by over 0.1 eV. In a small cell, VASP's HSE06 repeated 172 sums of the two relaxation energies to 0.3% of their mean in the wider gaps, and to 0.5% in the narrower. In one more it ended in another electronic state, and was 55% higher. A barrier that rests on an extended curve is rough. Searching 61 defects again, with three times the random moves, found a lower state at 7 of their 183 stable charges (4%).", "definitions": "Q is the mass-weighted distance along the straight line from the higher charge's minimum (x = 0) to the lower's (x = 1). A charge's relaxation energy is its energy at the other's structure above its own minimum. Its phonon energy is from the cell's curvature along Q about that minimum, and its Huang–Rhys factor counts the phonons in its relaxation. A barrier on the curves is the least classical energy at which the two states meet, with the carrier at its band's edge. Tunnelling or a crossing off the line can make a real activation energy far lower, and a repulsive centre's field adds to it. Marcus's is (released − λ)²/4λ, for the mean relaxation energy λ, where the two are within twofold. A capture is inverted if it releases more than the final charge's relaxation energy. Light's energies are vertical ones, between the level and that band's edge. They're given where they lie in the gap and both charges keep the carrier on the defect, and don't show that it glows. A width is at half height, for a Gaussian. It takes one vibration along the line for all those in the cell, and so is narrower than they would give wherever soft and stiff ones both take part. A cross-section is for direct capture by many phonons alone, into one final structure, and is the coefficient over √(3kT/m), with the density-of-states mass. It leaves out capture through excited or hydrogen-like states, other vibrations, Auger capture and light, so a real one can be far larger. The carrier is taken to be in its band, though many oxides trap holes by themselves. A host's atom between the sites, with an empty site beside it, has sometimes just swung aside by about 1 Å, with its bonds whole. A small v is a vacancy.", "notes_with_values_in_HSE06_unless_they_name_another_method": ["In this host HSE06 traps a hole with no defect, about 0.24 eV from its band's edge. So a defect binds one only by as much as its level is deeper than that.", "Some of these results are doubtful; see the notes after them."], "band_gap_eV": {"HSE06": 4.21, "DD-r²SCAN": 5.54, "HISS": 5.39, "r²SCAN": 3.02}, "level_above_valence_band_eV": {"HSE06": 1.89, "DD-r²SCAN": 2.66, "HISS": 2.51, "r²SCAN": 1.08}, "distance_between_the_minima_u½Å": {"HSE06": 3.01, "DD-r²SCAN": 3.03, "HISS": 3.08, "r²SCAN": 2.88}, "longest_move_of_an_atom_Å": {"HSE06": 0.19, "DD-r²SCAN": 0.19, "HISS": 0.19, "r²SCAN": 0.18}, "part_of_each_relaxation_energy_from_ions_beyond_the_cell_eV": 0.3, "states": [{"charge": 2, "net_spin_μB": 1, "structure_in_HSE06": "One C lies between the sites, with 1 O at 1.20 Å and 1 Ga at 2.12 Å. One Mg lies on a 6-fold site of Ga, with 5 O at 1.95 to 2.11 Å. A 3-fold site of O is empty, 1.03 Å from the C and 2.14 Å from the Mg. Those two atoms are 3.07 Å apart. Of the host's other atoms, these have drawn apart: Ga–O from 1.94 to 2.53 Å and O–Ga from 1.94 to 3.09 Å.", "relaxation_energy_eV": {"HSE06": 1.31, "DD-r²SCAN": 1.43, "HISS": 1.49, "r²SCAN": 1.14}, "phonon_energy_meV": {"HSE06": 30, "DD-r²SCAN": 31, "HISS": 31, "r²SCAN": 29}, "Huang_Rhys_factor": {"HSE06": 38.0, "DD-r²SCAN": 40.0, "HISS": 42.0, "r²SCAN": 33.0}}, {"charge": 1, "net_spin_μB": 0, "structure_in_HSE06": "One O lies between the sites, with 1 C at 1.27 Å and 2 Ga at 2.00 to 2.45 Å. One C lies 0.93 Å from a 3-fold site of O, with 1 O at 1.27 Å and 2 Ga at 2.00 to 2.08 Å. One Mg lies on a 6-fold site of Ga, with 5 O at 1.96 to 2.10 Å. A 3-fold site of O is empty, 1.04 Å from the O, 2.22 Å from the C and 4.94 Å from the Mg.", "relaxation_energy_eV": {"HSE06": 1.49, "DD-r²SCAN": 1.61, "HISS": 1.67, "r²SCAN": 1.36}, "phonon_energy_meV": {"HSE06": 36, "DD-r²SCAN": 38, "HISS": 38, "r²SCAN": 35}, "Huang_Rhys_factor": {"HSE06": 37.0, "DD-r²SCAN": 38.0, "HISS": 39.0, "r²SCAN": 34.0}}], "electron_capture": {"reaction": "C_O–Mg_Ga(+2) + e⁻ → C_O–Mg_Ga(+1)", "centre": "attractive", "energy_released_eV": {"HSE06": 2.31, "DD-r²SCAN": 2.88, "HISS": 2.88, "r²SCAN": 1.94}, "barrier_rests_on_an_extended_curve_in": "DD-r²SCAN", "barrier_on_the_curves_eV": {"r²SCAN": 0.06}, "Marcus's_barrier_eV": {"HSE06": 0.15, "DD-r²SCAN": 0.31, "HISS": 0.27, "r²SCAN": 0.1}, "emitted_light_eV": {"HSE06": 0.83, "DD-r²SCAN": 1.28, "HISS": 1.21, "r²SCAN": 0.58}, "its_width_at_0_K_eV": {"HSE06": 0.58, "DD-r²SCAN": 0.61, "HISS": 0.61}, "absorbed_light_that_frees_the_carrier_eV": {"HSE06": 3.63, "DD-r²SCAN": 4.31, "HISS": 4.36}, "doubts_on_the_cross_section": "An attractive centre often captures much faster through its hydrogen-like states.", "direct_multiphonon_cross_section_at_300_K_cm²": {"HSE06": 3.6e-15, "DD-r²SCAN": 8.7e-17, "HISS": 2.3e-16, "r²SCAN": 1.4e-14}, "its_range_among_the_hybrids_in_decades": 1.6, "in_HSE06": {"coupling_eV_per_u½Å": 0.022, "coupling_taken_at": "C_O–Mg_Ga(+1)", "Sommerfeld_factor_at_300_K": 15.0, "coefficient_at_300_K_cm³_per_s": 8.1e-08, "cross_section_cm²": {"150 K": 2.7e-15, "450 K": 4.8e-15}, "its_activation_energy_near_300_K_eV": 0.02}}, "hole_capture": {"reaction": "C_O–Mg_Ga(+1) + h⁺ → C_O–Mg_Ga(+2)", "centre": "repulsive", "energy_released_eV": {"HSE06": 1.89, "DD-r²SCAN": 2.66, "HISS": 2.51, "r²SCAN": 1.08}, "barrier_on_the_curves_eV": {"HSE06": 0.09, "r²SCAN": 0.0}, "Marcus's_barrier_eV": {"HSE06": 0.04, "DD-r²SCAN": 0.21, "HISS": 0.14, "r²SCAN": 0.01}, "emitted_light_eV": {"HSE06": 0.58, "DD-r²SCAN": 1.23, "HISS": 1.03}, "its_width_at_0_K_eV": {"DD-r²SCAN": 0.56, "HISS": 0.57}, "absorbed_light_that_frees_the_carrier_eV": {"HSE06": 3.38, "DD-r²SCAN": 4.26, "HISS": 4.18, "r²SCAN": 2.44}, "doubts_on_the_cross_section": "With the coupling at C_O–Mg_Ga(+1) instead, HSE06 gives 1.1e-22 cm². A point charge overstates the repulsion of so heavy or weakly screened a carrier.", "direct_multiphonon_cross_section_at_300_K_cm²": {"HSE06": 1.2e-21, "DD-r²SCAN": 2.5e-24, "HISS": 3.5e-23, "r²SCAN": 9e-21}, "its_range_among_the_hybrids_in_decades": 2.7, "in_HSE06": {"coupling_eV_per_u½Å": 0.0041, "coupling_taken_at": "C_O–Mg_Ga(+2)", "Sommerfeld_factor_at_300_K": 1.4e-05, "coefficient_at_300_K_cm³_per_s": 7.2e-15, "cross_section_cm²": {"150 K": 2.6e-23, "450 K": 8.4e-21}, "its_activation_energy_near_300_K_eV": 0.13}}, "agreement_between_methods": {"the_level_lies": {"in the gap's lower half": "HSE06, DD-r²SCAN, HISS and r²SCAN"}, "the_lower_barrier_on_the_curves_is": {"neither, within 0.05 eV or both too high": "HSE06 and HISS", "the electron's": "DD-r²SCAN", "the hole's": "r²SCAN"}, "the_electron's_capture_is": {"inverted": "HSE06, DD-r²SCAN, HISS and r²SCAN"}, "the_hole's_capture_is": {"inverted": "HSE06, DD-r²SCAN and HISS", "not inverted": "r²SCAN"}, "range_of_λ_among_the_hybrids_as_percent_of_its_mean": 12}, "atoms_in_HSE06": {"orbital_that_takes_the_carrier": "By Löwdin's projections at x = 0.5 and one k-point, which can make like atoms differ, it has 43% on C1 (mostly p), 14% on O1 (mostly p), 8% on Ga1 (mostly p) and 7% on Ga2 (mostly p), and 2% on the half of the atoms that is furthest from the defect.", "bonds_and_near_distances_that_change_most_Å_from_+2_to_+1": ["Ga2–C1 2.384 → 2.081", "Ga3–O1 2.170 → 1.995", "Ga1–C1 2.116 → 1.998", "O8–Ga2 1.915 → 1.992", "O1–C1 1.198 → 1.272", "Ga2–O7 1.962 → 2.024"], "columns": "atom | place at x = 0, in Å from the defect's middle | move to x = 1, in Å | moments at x = 0 and 1, in μB | Bader charges likewise", "nearest_atoms": ["C1 | 0.60 0.96 -0.73 | -0.12 0.01 0.09 | 0.43 0.00 | 0.60 0.18", "Mg1 | -0.50 -1.30 1.03 | 0.00 0.01 0.01 | 0.01 0.00 | 1.75 1.75", "O1 | 1.70 1.37 -0.95 | -0.03 -0.07 0.03 | 0.17 0.00 | -1.27 -1.27", "O2 | -2.37 -1.15 0.47 | 0.00 0.00 0.00 | 0.00 0.00 | -1.40 -1.40", "O3 | -0.59 -2.80 2.34 | 0.00 -0.01 0.01 | 0.00 0.00 | -1.40 -1.40", "O4 | -0.04 -2.72 -0.31 | -0.01 0.00 0.00 | 0.00 0.00 | -1.40 -1.40", "O5 | 1.46 -1.09 1.53 | 0.01 -0.03 0.02 | 0.00 0.00 | -1.40 -1.40", "O6 | -0.63 0.42 2.25 | 0.02 -0.03 0.04 | 0.02 0.00 | -1.39 -1.40", "Ga1 | -0.62 0.34 -2.35 | 0.05 0.00 0.13 | 0.10 0.00 | 1.87 1.79", "Ga2 | -0.55 1.99 1.09 | 0.10 -0.09 -0.11 | 0.07 0.00 | 1.99 1.93", "O7 | -0.13 3.37 -0.25 | 0.03 0.07 -0.05 | 0.03 0.00 | -1.32 -1.33", "Ga3 | 2.95 1.83 0.76 | -0.09 -0.01 -0.17 | 0.02 0.00 | 1.96 1.96", "O8 | -0.64 3.43 2.35 | 0.02 -0.04 -0.06 | 0.00 0.00 | -1.35 -1.35"]}, "curves_in_HSE06": {"columns": "x | Q in u½Å | the cell's energy in eV above its own minimum, of C_O–Mg_Ga(+2) | of C_O–Mg_Ga(+1). Brackets mark a point that the curve leaves out, as one charge's electrons are changing their state there or before it, and a dash one that wasn't obtained.", "points": ["-1.74 | -5.22 | 2.558 | –", "-1.25 | -3.76 | 1.386 | (4.222)", "-0.80 | -2.42 | 0.590 | (3.240)", "-0.38 | -1.14 | 0.134 | 2.124", "0.00 | 0.00 | 0.000 | 1.192", "0.25 | 0.75 | 0.061 | 0.697", "0.50 | 1.50 | 0.247 | 0.322", "0.75 | 2.26 | 0.563 | 0.084", "1.00 | 3.01 | 1.014 | 0.000", "1.33 | 3.99 | 1.810 | 0.158", "1.63 | 4.90 | (2.735) | 0.621", "1.93 | 5.79 | – | 1.424", "2.22 | 6.68 | – | 2.630"]}, "host_crystal": {"primitive_cell_Å": ["0.0000 3.0398 0.0000", "-1.3888 0.0000 5.6410", "6.1283 -1.5199 0.0022"], "supercell_matrix": [[-2, -2, -1], [-4, 1, 0], [1, -1, -2]], "nearest_image_Å": 12.6, "means_over_directions_in_r²SCAN": {"optical_permittivity": 3.78, "static_permittivity": 11.0, "mean_longitudinal_optical_phonon_meV": 80}, "masses_of_one_band_and_valley_in_HSE06": {"electron": {"density_of_states": 0.27, "harmonic_mean": 0.27}, "hole": {"density_of_states": 3.7, "harmonic_mean": 3.6}}}, "notes_on_the_results": {"notes_with_values_in_HSE06_unless_they_name_another_method": ["This C_O–Mg_Ga(+2) lies 0.57 eV above the lowest that was found at that charge, and so is metastable. The level between the two charges' lowest states is at 2.46 eV from the valence band's edge.", "In C_O–Mg_Ga(+2), C has left its site."]}, "run_times": ["HSE06 relaxation and search for lower electronic states in our DFT code, 4 runs (170 atoms): 24 to 34 s each on one H100.", "HSE06 in our DFT code: both charges' relaxations, the points of both curves, and the searches for lower electronic states (170 atoms): 200 s on one H100.", "HSE06 relaxation of the perfect supercell, and band edges in the primitive cell, in our DFT code (170 atoms): 19 s on one H200.", "HSE06 electron–phonon couplings with the band edges in our DFT code (170 atoms): 169 s on one H100.", "DD-r²SCAN in our DFT code: both charges' relaxations, the points of both curves, and the searches for lower electronic states (170 atoms): 300 s on one H100.", "DD-r²SCAN relaxation of the perfect supercell, and band edges in the primitive cell, in our DFT code (170 atoms): 17 s on one H200.", "HISS in our DFT code: both charges' relaxations, the points of both curves, and the searches for lower electronic states (170 atoms): 284 s on one H100.", "HISS relaxation of the perfect supercell, and band edges in the primitive cell, in our DFT code (170 atoms): 51 s on one H200.", "r²SCAN in our DFT code: both charges' relaxations, the points of both curves, and the searches for lower electronic states (170 atoms): 1,068 s on 32 vCPUs (AMD EPYC 9755).", "r²SCAN relaxation of the perfect supercell, and band edges in the primitive cell, in our DFT code (170 atoms): 20 s on 32 vCPUs (AMD EPYC)."]}